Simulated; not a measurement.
{"stack_from_the_bottom_up": "N-terminated TiN(111) | NiSi(010)", "subject": "The electrical resistance and the adhesion of a clean, sharp join of two conductors, as at the floor of a via in a chip's wiring.", "series": ["Sharp joins of NiSi and TiN (what changes is their faces or their orientation, and with those the strains of the match)", "Sharp joins with N-terminated TiN(111) (what changes is the other conductor, and with it the match of the lattices)", "Sharp joins with NiSi(010) (what changes is the other conductor, and with it the match of the lattices)"], "method": {"structure": "Plane-wave PAW r²SCAN in our DFT code, at 0 K, with a smooth cutoff centred on 510 eV and no spin–orbit coupling. The slab has 247 atoms and 115 Å², with vacuum beyond it and a dipole correction. Its crystals share one plane lattice, at which each bulk was relaxed along the normal. Each lead's outer planes keep that bulk's spacing, and the upper ones move as one block. The rest was relaxed with 8 k-points in the plane and 0.2 eV of Gaussian smearing, without spin.", "search": "The learned potentials PET-MAD-XS and PET-MAD proposed forms, in 405 relaxations and short anneals. Those varied each crystal's translation and twin, and the number of each lead's atoms at its face (by whole formula units), which come from or go to its bulk. 2 of 2 independent searches ended within 0.01 J/m² of PET-MAD's lowest. r²SCAN relaxed 7 forms, and the lowest that kept both leads' crystals whole is given. The faces, their terminations and orientation, and the repeat were chosen, and not searched. The interfaces were kept sharp, so mixing and reaction weren't tried.", "resistance": "Landauer transmission at zero bias between two semi-infinite perfect crystals, from plane-wave PAW DFT in our DFT code, in r²SCAN, PBEsol and LAK (the meta-GGA of Lebeda, Aschebrock and Kümmel), all on one structure. The junction's potential comes from a slab of 463 atoms, with about 15 Å or more of each crystal, k-points that span 38 Å or more, a Gaussian smearing of 0.1 eV and no search for lower electronic states. Each crystal's potential comes from a bulk run of its own. The plane waves fade out smoothly around 510 eV in r²SCAN, 480 eV in PBEsol and 570 eV in LAK. The conductance per area, G, is averaged over the electrons' energies at 300 K, with the atoms at rest, and is summed over 52 inequivalent k-points in r²SCAN, on a fixed mesh of 10×10. With G₁ and G₂ the perfect crystals' ballistic conductances, the specific resistance is 1/G − (1/G₁ + 1/G₂)/2, a formula that takes the arriving electrons' directions to be randomised. 1 fΩ m² is 10⁻¹⁵ Ω m².", "adhesion": "The work of adhesion parts two materials. A bare lead is left with a perfect, pure face, for which any atoms come from or go to its bulk. Each half keeps the stack's plane lattice, and was shaken and relaxed by r²SCAN, with no search for reconstructions. The energies are single points with 16 k-points and 0.15 eV of smearing, extrapolated to none, each with a search for lower electronic states, which tries other magnetic orders in r²SCAN only. PBEsol and RPBE use r²SCAN's structures, scaled evenly to their own mean volume of the two leads."}, "checks_and_errors": {"resistance": "This method missed its lab check. On sharp joins of 27 pairs of elemental metals, the main method differed from the resistances measured in cold, mostly sputtered multilayers by a factor of 1.8 on average, with 16 too high, and several off by over threefold. A magnet counted by a quarter of the sum of its two spins' resistances. Without the 4 pairs that mix most in those samples the mean factor was 1.6. Where two pairs' measurements differ by over 75%, it ordered them rightly 83% of the time. Through a layer of h-BN it was many orders of magnitude under the one measurement, whose transferred sheet may not have been in clean contact. We found no usable measurement for a conducting liner, a residue or a compound's join. As a second code, SIESTA with TBtrans repeated 88 of our smaller junctions in PBEsol, on the same structures and by the same formula. Of those, 53 had a liner or residue, and 81 were drawn at random. It gave no result on 2 more. It hadn't finished 2 more. Our DFT code's whole resistance differed from SIESTA's by a median 1.9%, and by at most 17%.", "adhesion": "Works of adhesion missed our lab check, on 12 similar pairs, nearly all with Cu. Clean cells at 0 K differed from the measurements, most of which were made hot, by 99% of their size on average (10 too high).", "our_tests_of_these_stacks": "In 12 stacks, longer leads with refined k-points moved the resistance by under 4%, but by 9% through graphene. In eight, denser k-points moved the work by under 1%. Relaxing 4 Å more of each lead moved the work by up to 3%, and the resistance by up to 4% in six joins and by 5, 9 and 21% through three crystalline films. In 12 joins drawn at random, a search of twice the effort from another seed found a form over 0.01 J/m² lower once, by 0.02 J/m². Another orientation can change both values far more. ", "limits": "A real join is often rough, mixed or contaminated. A small repeat has no widely spaced misfit dislocations, and fixes the crystals' orientation and strain."}, "layers_in_r²SCAN": {"lower TiN": {"crystal": "rock salt", "surface_cells": 15, "principal_strains_in_the_plane_percent": [1.9, -2.8], "strain_along_the_normal_percent": 0.4}, "upper NiSi": {"crystal": "MnP type", "axes_of_its_indices_A": [5.1, 3.3, 5.6], "surface_cells": 4, "principal_strains_in_the_plane_percent": [3.0, -1.8], "strain_along_the_normal_percent": -0.9, "least_angle_between_its_closest_rows_of_metal_or_Si_atoms_and_those_of_the_crystal_below_deg": 6}, "atoms_added_to_the_lower_and_the_upper_lead's_perfect_face": [0, 0]}, "resistance": {"by_method": {"r²SCAN": {"specific_resistance_fOhm_m2": 2.8, "conductance_per_fOhm_m2": 0.2472, "perfect_crystal's_ballistic_conductance_per_fOhm_m2": {"lower TiN": 1.31, "upper NiSi": 0.578}, "percent_of_channels_reflected": {"lower TiN": 81.1, "upper NiSi": 57.2}, "percent_that_must_reflect_for_want_of_a_channel_at_the_same_wavevector_of_this_cell": {"lower TiN": 56.0, "upper NiSi": 0.0}, "change_in_the_resistance_on_every_other_k_point_percent": -0.2}, "PBEsol": {"specific_resistance_fOhm_m2": 2.6, "conductance_per_fOhm_m2": 0.2604, "perfect_crystal's_ballistic_conductance_per_fOhm_m2": {"lower TiN": 1.31, "upper NiSi": 0.586}, "percent_of_channels_reflected": {"lower TiN": 80.1, "upper NiSi": 55.6}, "percent_that_must_reflect_for_want_of_a_channel_at_the_same_wavevector_of_this_cell": {"lower TiN": 55.0, "upper NiSi": 0.0}, "change_in_the_resistance_on_every_other_k_point_percent": -0.4}, "LAK": {"specific_resistance_fOhm_m2": 2.9, "conductance_per_fOhm_m2": 0.2405, "perfect_crystal's_ballistic_conductance_per_fOhm_m2": {"lower TiN": 1.31, "upper NiSi": 0.572}, "percent_of_channels_reflected": {"lower TiN": 81.6, "upper NiSi": 57.9}, "percent_that_must_reflect_for_want_of_a_channel_at_the_same_wavevector_of_this_cell": {"lower TiN": 56.0, "upper NiSi": 0.0}, "change_in_the_resistance_on_every_other_k_point_percent": -0.8}}, "range_across_methods_as_percent_of_their_mean": 10.7, "what_it_adds_to_a_via_of_10_by_10_nm_in_r²SCAN_ohm": 28.0, "specific_resistance_if_the_join_scattered_every_electron_at_random_from_r²SCAN's_leads_fOhm_m2": 1.25}, "adhesion": {"lower TiN | upper NiSi": {"work_of_adhesion_J_m2": {"r²SCAN": 2.45, "PBEsol": 2.88, "RPBE": 1.71}, "work_functions_of_the_parted_faces_in_r²SCAN_eV": {"lower half": 6.93, "upper half": 4.81}}}, "other_low_forms": [{"r²SCAN_energy_over_the_given_form_J_m2": 0.021, "atoms_added_to_the_lower_and_the_upper_lead's_perfect_face": [0, -2], "r²SCAN_specific_resistance_fOhm_m2": 2.51}], "with_copper_for_comparison": {"N-terminated TiN(111) | Cu(111)": {"specific_resistance_fOhm_m2": {"r²SCAN": 1.73, "PBEsol": 1.53, "LAK": 1.83}, "work_of_adhesion_J_m2": {"r²SCAN": 1.87, "PBEsol": 2.2, "RPBE": 0.97}}, "Cu(111) | NiSi(010)": {"specific_resistance_fOhm_m2": {"r²SCAN": 0.787, "PBEsol": 0.759, "LAK": 0.808}, "work_of_adhesion_J_m2": {"r²SCAN": 2.72, "PBEsol": 2.91, "RPBE": 2.0}}}, "bonds_and_charges_in_r²SCAN": {"lower TiN | upper NiSi": {"spacing_of_the_two_first_layers_A": 1.66, "their_ranges_of_heights_A": [0.34, 0.73], "pairs_of_the_two_materials": {"N-Si": {"shortest_A": 1.73, "within_2.18_A": {"per_nm2": 8.7, "mean_A": 1.79}}, "N-Ni": {"shortest_A": 1.8, "within_2.41_A": {"per_nm2": 7.8, "mean_A": 2.0}}, "Ti-Si": {"shortest_A": 2.77, "within_3.07_A": {"per_nm2": 6.9, "mean_A": 2.91}}, "Ti-Ni": {"shortest_A": 2.69, "within_3.3_A": {"per_nm2": 12.2, "mean_A": 3.12}}}, "atoms_at_the_interface": {"lower TiN": {"N": {"atoms": 15, "mean_bader_charge_e": -1.73}}, "upper NiSi": {"Ni": {"atoms": 8, "mean_bader_charge_e": -0.16}, "Si": {"atoms": 8, "mean_bader_charge_e": 1.3}}}}, "the leads' deeper relaxed planes": {"lower TiN": {"Ti": {"atoms": 30, "mean_bader_charge_e": 1.9}, "N": {"atoms": 30, "mean_bader_charge_e": -1.81}}, "upper NiSi": {"Ni": {"atoms": 24, "mean_bader_charge_e": -0.53}, "Si": {"atoms": 24, "mean_bader_charge_e": 0.55}}}, "net_bader_charge_e_per_nm2": {"lower TiN": -8.3, "upper NiSi": 8.3}}, "structure": {"about": "The relaxed slab. Its first 60 atoms and its next 48 are perfect crystal, which the lower and the upper lead continue.", "cell_A": [[10.9652, 0.0, 0.0], [0.2075, 10.5021, 0.0], [0.0, 0.0, 35.0]], "atoms_A": [["Ti", 9.641, 4.883, 10.179], ["Ti", 10.427, 7.683, 10.179], ["Ti", 0.249, 10.484, 10.179], ["Ti", 0.827, 2.782, 10.179], ["Ti", 1.614, 5.583, 10.179], ["Ti", 2.4, 8.383, 10.179], ["Ti", 2.979, 0.682, 10.179], ["Ti", 3.765, 3.482, 10.179], ["Ti", 4.552, 6.283, 10.179], ["Ti", 5.338, 9.084, 10.179], ["Ti", 5.917, 1.382, 10.179], ["Ti", 6.703, 4.183, 10.179], ["Ti", 7.489, 6.983, 10.179], ["Ti", 8.276, 9.784, 10.179], ["Ti", 8.855, 2.082, 10.179], ["N", 10.889, 6.047, 8.953], ["N", 0.71, 8.847, 8.953], ["N", 1.289, 1.146, 8.953], ["N", 2.076, 3.946, 8.953], ["N", 2.862, 6.747, 8.953], ["N", 3.648, 9.547, 8.953], ["N", 4.227, 1.846, 8.953], ["N", 5.014, 4.646, 8.953], ["N", 5.8, 7.447, 8.953], ["N", 6.586, 10.247, 8.953], ["N", 7.165, 2.546, 8.953], ["N", 7.951, 5.346, 8.953], ["N", 8.738, 8.147, 8.953], ["N", 9.317, 0.445, 8.953], ["N", 10.103, 3.246, 8.953], ["Ti", 9.2, 6.51, 7.726], ["Ti", 9.986, 9.311, 7.726], ["Ti", 10.565, 1.609, 7.726], ["Ti", 0.386, 4.41, 7.726], ["Ti", 1.172, 7.21, 7.726], ["Ti", 1.959, 10.011, 7.726], ["Ti", 2.538, 2.309, 7.726], ["Ti", 3.324, 5.11, 7.726], ["Ti", 4.11, 7.911, 7.726], ["Ti", 4.689, 0.209, 7.726], ["Ti", 5.475, 3.01, 7.726], ["Ti", 6.262, 5.81, 7.726], ["Ti", 7.048, 8.611, 7.726], ["Ti", 7.627, 0.909, 7.726], ["Ti", 8.413, 3.71, 7.726], ["N", 10.448, 7.674, 6.5], ["N", 0.269, 10.475, 6.5], ["N", 0.848, 2.773, 6.5], ["N", 1.634, 5.574, 6.5], ["N", 2.421, 8.374, 6.5], ["N", 2.999, 0.673, 6.5], ["N", 3.786, 3.473, 6.5], ["N", 4.572, 6.274, 6.5], ["N", 5.358, 9.074, 6.5], ["N", 5.937, 1.373, 6.5], ["N", 6.724, 4.173, 6.5], ["N", 7.51, 6.974, 6.5], ["N", 8.296, 9.775, 6.5], ["N", 8.875, 2.073, 6.5], ["N", 9.662, 4.874, 6.5], ["Ni", 0.299, 8.408, 24.464], ["Ni", 5.781, 8.408, 24.464], ["Ni", 0.195, 3.157, 24.464], ["Ni", 5.677, 3.157, 24.464], ["Ni", 10.52, 5.774, 24.464], ["Ni", 5.037, 5.774, 24.464], ["Ni", 10.416, 0.523, 24.464], ["Ni", 4.933, 0.523, 24.464], ["Si", 3.595, 7.507, 24.464], ["Si", 9.078, 7.507, 24.464], ["Si", 3.491, 2.256, 24.464], ["Si", 8.974, 2.256, 24.464], ["Si", 1.709, 4.872, 24.464], ["Si", 7.191, 4.872, 24.464], ["Si", 1.813, 10.124, 24.464], ["Si", 7.295, 10.124, 24.464], ["Ni", 2.984, 5.857, 26.12], ["Ni", 8.466, 5.857, 26.12], ["Ni", 2.88, 0.606, 26.12], ["Ni", 8.363, 0.606, 26.12], ["Ni", 2.24, 3.223, 26.12], ["Ni", 7.722, 3.223, 26.12], ["Ni", 2.343, 8.474, 26.12], ["Ni", 7.826, 8.474, 26.12], ["Si", 0.83, 6.759, 26.12], ["Si", 6.312, 6.759, 26.12], ["Si", 0.726, 1.508, 26.12], ["Si", 6.208, 1.508, 26.12], ["Si", 9.909, 4.124, 26.12], ["Si", 4.426, 4.124, 26.12], ["Si", 10.012, 9.375, 26.12], ["Si", 4.53, 9.375, 26.12], ["Ni", 0.299, 8.408, 27.777], ["Ni", 5.781, 8.408, 27.777], ["Ni", 0.195, 3.157, 27.777], ["Ni", 5.677, 3.157, 27.777], ["Ni", 10.52, 5.774, 27.777], ["Ni", 5.037, 5.774, 27.777], ["Ni", 10.416, 0.523, 27.777], ["Ni", 4.933, 0.523, 27.777], ["Si", 3.595, 7.507, 27.777], ["Si", 9.078, 7.507, 27.777], ["Si", 3.491, 2.256, 27.777], ["Si", 8.974, 2.256, 27.777], ["Si", 1.709, 4.872, 27.777], ["Si", 7.191, 4.872, 27.777], ["Si", 1.813, 10.124, 27.777], ["Si", 7.295, 10.124, 27.777], ["N", 1.337, 1.082, 16.173], ["N", 2.058, 4.032, 16.242], ["N", 2.838, 6.802, 16.168], ["N", 3.639, 9.594, 15.963], ["N", 4.134, 1.834, 16.22], ["N", 5.0, 4.636, 16.205], ["N", 5.773, 7.495, 16.118], ["N", 6.602, 10.3, 16.219], ["N", 7.217, 2.532, 16.299], ["N", 7.893, 5.316, 16.194], ["N", 8.734, 8.112, 16.249], ["N", 9.227, 0.571, 16.254], ["N", 9.921, 3.153, 16.282], ["N", 10.837, 6.054, 16.084], ["N", 0.705, 8.849, 16.077], ["Ti", 10.573, 1.582, 15.107], ["Ti", 0.289, 4.379, 15.226], ["Ti", 1.157, 7.198, 15.152], ["Ti", 1.98, 9.976, 15.014], ["Ti", 2.506, 2.317, 15.125], ["Ti", 3.379, 5.105, 15.151], ["Ti", 4.16, 7.944, 15.092], ["Ti", 4.69, 0.223, 15.112], ["Ti", 5.487, 3.038, 15.154], ["Ti", 6.227, 5.834, 15.17], ["Ti", 7.053, 8.581, 15.184], ["Ti", 7.61, 0.896, 15.044], ["Ti", 8.364, 3.732, 15.018], ["Ti", 9.206, 6.484, 15.109], ["Ti", 10.009, 9.337, 15.247], ["N", 0.811, 2.793, 13.893], ["N", 1.59, 5.577, 13.856], ["N", 2.386, 8.365, 13.787], ["N", 2.971, 0.711, 13.814], ["N", 3.757, 3.489, 13.887], ["N", 4.535, 6.288, 13.842], ["N", 5.351, 9.104, 13.828], ["N", 5.909, 1.4, 13.859], ["N", 6.68, 4.189, 13.855], ["N", 7.483, 6.989, 13.862], ["N", 8.276, 9.774, 13.867], ["N", 8.844, 2.078, 13.826], ["N", 9.63, 4.878, 13.85], ["N", 10.395, 7.701, 13.853], ["N", 0.219, 10.485, 13.84], ["Ti", 10.099, 3.246, 12.647], ["Ti", 10.868, 6.037, 12.627], ["Ti", 0.662, 8.853, 12.603], ["Ti", 1.267, 1.166, 12.607], ["Ti", 2.04, 3.957, 12.633], ["Ti", 2.839, 6.754, 12.605], ["Ti", 3.635, 9.564, 12.583], ["Ti", 4.223, 1.869, 12.63], ["Ti", 5.008, 4.638, 12.642], ["Ti", 5.789, 7.446, 12.623], ["Ti", 6.57, 10.255, 12.613], ["Ti", 7.143, 2.542, 12.597], ["Ti", 7.923, 5.355, 12.623], ["Ti", 8.717, 8.173, 12.629], ["Ti", 9.302, 0.456, 12.621], ["N", 0.369, 4.413, 11.4], ["N", 1.149, 7.211, 11.398], ["N", 1.939, 10.019, 11.392], ["N", 2.526, 2.318, 11.401], ["N", 3.31, 5.109, 11.404], ["N", 4.095, 7.917, 11.393], ["N", 4.677, 0.225, 11.391], ["N", 5.465, 3.019, 11.39], ["N", 6.245, 5.815, 11.391], ["N", 7.029, 8.614, 11.397], ["N", 7.61, 0.914, 11.389], ["N", 8.401, 3.72, 11.394], ["N", 9.175, 6.521, 11.404], ["N", 9.96, 9.322, 11.393], ["N", 10.547, 1.62, 11.392], ["Ni", 0.446, 8.604, 17.959], ["Ni", 5.57, 8.123, 17.972], ["Ni", 10.966, 3.142, 17.958], ["Ni", 5.887, 3.252, 17.805], ["Ni", 10.621, 5.812, 17.941], ["Ni", 5.139, 5.614, 17.927], ["Ni", 10.203, 0.602, 18.007], ["Ni", 3.423, 9.426, 17.747], ["Si", 3.338, 7.168, 17.808], ["Si", 9.22, 7.684, 17.874], ["Si", 3.992, 1.869, 17.947], ["Si", 8.683, 2.154, 17.273], ["Si", 1.71, 4.604, 17.859], ["Si", 7.39, 5.047, 17.835], ["Si", 1.403, 0.192, 17.693], ["Si", 6.726, 10.066, 17.944], ["Ni", 2.971, 5.694, 19.45], ["Ni", 8.545, 5.986, 19.494], ["Ni", 2.824, 0.681, 19.475], ["Ni", 8.184, 0.637, 19.421], ["Ni", 2.268, 3.158, 19.495], ["Ni", 7.833, 3.237, 19.33], ["Ni", 2.347, 8.462, 19.658], ["Ni", 7.796, 8.536, 19.456], ["Si", 0.884, 6.798, 19.492], ["Si", 6.353, 6.716, 19.519], ["Si", 0.62, 1.553, 19.558], ["Si", 6.115, 1.566, 19.368], ["Si", 9.918, 4.215, 19.55], ["Si", 4.483, 4.025, 19.431], ["Si", 9.964, 9.457, 19.495], ["Si", 4.564, 9.402, 19.611], ["Ni", 0.267, 8.435, 21.163], ["Ni", 5.81, 8.388, 21.206], ["Ni", 0.169, 3.168, 21.213], ["Ni", 5.704, 3.133, 21.156], ["Ni", 10.535, 5.82, 21.169], ["Ni", 5.069, 5.704, 21.163], ["Ni", 10.355, 0.538, 21.202], ["Ni", 4.947, 0.532, 21.14], ["Si", 3.631, 7.427, 21.149], ["Si", 9.065, 7.567, 21.149], ["Si", 3.504, 2.245, 21.159], ["Si", 8.903, 2.268, 21.084], ["Si", 1.708, 4.852, 21.15], ["Si", 7.248, 4.849, 21.095], ["Si", 1.777, 10.172, 21.142], ["Si", 7.308, 10.133, 21.158], ["Ni", 2.994, 5.847, 22.817], ["Ni", 8.463, 5.873, 22.804], ["Ni", 2.877, 0.61, 22.815], ["Ni", 8.351, 0.629, 22.819], ["Ni", 2.248, 3.227, 22.806], ["Ni", 7.724, 3.24, 22.811], ["Ni", 2.358, 8.476, 22.774], ["Ni", 7.82, 8.473, 22.825], ["Si", 0.845, 6.766, 22.81], ["Si", 6.317, 6.733, 22.807], ["Si", 0.729, 1.507, 22.821], ["Si", 6.214, 1.511, 22.813], ["Si", 9.885, 4.14, 22.823], ["Si", 4.437, 4.108, 22.808], ["Si", 9.993, 9.385, 22.826], ["Si", 4.531, 9.381, 22.812]]}, "run_times": ["r²SCAN relaxation of a bulk crystal, in our DFT code, 2 runs (2 to 8 atoms): 5 to 35 s each on 8 vCPUs (AMD EPYC).", "r²SCAN relaxation of the bulk crystals on their common plane lattice, in our DFT code (2 atoms): 152 s on 16 vCPUs (Intel Xeon).", "search for the stack's forms with the learned potentials PET-MAD-XS and PET-MAD, 2 runs (247 atoms): 2,312 to 2,884 s each on 16 vCPUs (AMD EPYC).", "r²SCAN relaxation of the stack, in our DFT code, 7 runs (243 to 249 atoms): 736 to 1,457 s each on 32 vCPUs (AMD EPYC, Intel Xeon).", "r²SCAN single point of a strained bulk crystal, in our DFT code (8 atoms): 179 s on 16 vCPUs (Intel Xeon).", "r²SCAN single point, in our DFT code, 4 runs (112 to 247 atoms): 49 to 442 s each on one H100.", "r²SCAN relaxation of one of the parted halves, in our DFT code, 2 runs (112 to 135 atoms): 101 to 166 s each on 32 vCPUs (AMD EPYC, Intel Xeon).", "PBEsol relaxation of a bulk crystal, in our DFT code, 2 runs (2 to 8 atoms): 9 to 32 s each on 16 vCPUs (AMD EPYC).", "PBEsol single point, in our DFT code, 3 runs (112 to 247 atoms): 28 to 64 s each on one H100.", "RPBE relaxation of a bulk crystal, in our DFT code, 2 runs (2 to 8 atoms): 11 to 27 s each on 16 vCPUs (AMD EPYC).", "RPBE single point, in our DFT code, 3 runs (112 to 247 atoms): 30 to 75 s each on one H100.", "r²SCAN transmission in our DFT code, 2 runs (461 to 463 atoms): 323 to 333 s each on one H100.", "PBEsol transmission in our DFT code (463 atoms): 220 s on one H100.", "LAK transmission in our DFT code (463 atoms): 549 s on one H100."]}